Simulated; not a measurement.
{"formula": "Ba2GeSe2S2", "space_group": "P2_1/m", "property": "dielectric response", "method": {"name": "r²SCAN perturbation theory for the field, and r²SCAN+rVV10 finite displacements for the vibrations, at 0 K", "program": "dft", "known_error": "In our tests against measurements, in r²SCAN, electronic permittivities of main-group and closed-shell compounds were typically 4% too high (65 crystals), and static ones under 20 were 4% off (85, mostly measured at room temperature)."}, "notes": ["The indices and the reflectance, at normal incidence, hold well below the gap and above the vibrations, and the polarisability is by Clausius and Mossotti's relation. A single permittivity is a mean over directions, and the single index and the reflectance follow from the mean electronic permittivity. The principal indices are listed lowest first, and the birefringence is their spread.", "Tensors have x along a and y in the plane of a and b, and a Born tensor is that of the atom at its site's listed position, with a row for each direction of the field. An element's sites are numbered in the structure's order.", "The listed frequencies are harmonic, at Γ and transverse, with each degenerate set given once. Stability away from Γ wasn't calculated.", "The remaining notes are on the crystal's structure and ground state.", "The gap in r²SCAN+rVV10 is typically 20 to 30% too narrow, by our tests."], "values": {"static_permittivity": 11.4, "electronic_permittivity": 5.04, "ionic_permittivity": 6.31, "refractive_index": 2.25, "principal_refractive_indices": [2.221, 2.231, 2.285], "birefringence": 0.064, "reflectance_below_the_gap": 0.147, "electronic_polarisability_Å3_per_formula_unit": 27.8, "static_permittivity_tensor": [[10.4, 0, 0.2], [0, 13.1, 0], [0.2, 0, 10.6]], "electronic_permittivity_tensor": [[5.0, 0, -0.12], [0, 4.98, 0], [-0.12, 0, 5.16]], "born_charges_e": [{"site": "Ba1", "mean": 2.51, "tensor": [[2.79, 0, -0.25], [0, 2.53, 0], [-0.05, 0, 2.2]]}, {"site": "Ba2", "mean": 2.86, "tensor": [[2.55, 0, 0.12], [0, 2.71, 0], [-0.11, 0, 3.33]]}, {"site": "Ge", "mean": 2.43, "tensor": [[2.41, 0, -0.23], [0, 2.21, 0], [-0.19, 0, 2.67]]}, {"site": "Se1", "mean": -2.03, "tensor": [[-2.45, 0, 0.65], [0, -1.6, 0], [0.73, 0, -2.04]]}, {"site": "Se2", "mean": -1.92, "tensor": [[-1.69, 0, -0.28], [0, -1.55, 0], [-0.41, 0, -2.51]]}, {"site": "S", "mean": -1.93, "tensor": [[-1.81, 0.05, -0.01], [0.11, -2.15, 0.09], [0.02, 0.02, -1.83]]}], "infrared_active_frequencies_cm-1": [57, 64, 66, 75, 84, 101, 106, 119, 121, 127, 167, 179, 205, 230, 254, 286, 389, 401], "permittivity_that_each_adds": [0.88, 1.19, 0.38, 0.01, 0.24, 1.25, 0.56, 0.29, 0.09, 0.0, 0.3, 0.09, 0.29, 0.03, 0.23, 0.28, 0.14, 0.06], "other_optical_frequencies_cm-1": [49, 62, 68, 69, 73, 76, 85, 86, 96, 99, 111, 117, 124, 170, 188, 217, 224, 253, 285, 390, 396], "highest_polar_longitudinal_frequency_cm-1": 409}, "structure": {"cell": {"a": 6.955, "b": 6.854, "c": 8.992, "beta": 108.91}, "sites": [["Ba", "2e", 0.211, 0.25, 0.0464], ["Ba", "2e", 0.2632, 0.25, 0.5682], ["Ge", "2e", 0.7918, 0.25, 0.208], ["Se", "2e", 0.592, 0.25, 0.3745], ["Se", "2e", 0.6297, 0.25, 0.9336], ["S", "4f", 0.0013, 0.0031, 0.734]], "relaxed_in": "r²SCAN+rVV10", "starting_structure": "a calculated one from the Open Quantum Materials Database"}, "ground_state": {"method": "r²SCAN+rVV10", "program": "dft", "energy_above_hull_meV_per_atom": 0, "magnetic_order": "none"}, "notes_on_the_results": {"notes": ["Of the 6.31 that the ions add to the mean permittivity, 1.25 comes from the vibration at 101 cm⁻¹ (kinetic energy 63% Ba and 29% Se), 1.19 from that at 64 cm⁻¹ (57% Ba and 35% Se) and 0.88 from that at 57 cm⁻¹ (56% Ba and 40% Se). The polar vibrations' mean frequency, weighted by what each adds and taken over inverse squares, is 83 cm⁻¹.", "The lowest optical vibration's kinetic energy is 58% Ba and 28% Se, and the highest one's 78% S and 22% Ge.", "The structure's symmetry forbids piezoelectricity."]}, "run_times": {"this_property": ["r²SCAN+rVV10 finite-difference Γ-point phonons with their ground state (14 atoms, 36 k-points): 1.8 min on 16 vCPUs (Intel Xeon).", "r²SCAN DFPT permittivity and Born charges with their ground state (14 atoms, 36 k-points, further k-points of its own for the field's response): 58 s on 16 vCPUs (AMD EPYC).", "Together these used 45 vCPU-minutes."]}}